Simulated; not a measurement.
{"formula": "Ba2Fe2As2N", "space_group": "C2/m", "property": "band gap", "method": {"name": "HSE06, without phonons or spin–orbit coupling", "program": "dft", "known_error": "In our tests on 44 magnetic insulators of 3d metals, HSE06 missed the measured gap, mostly an edge of absorption, by 0.7 eV on average, and was usually too wide."}, "notes": ["Whether the gap is direct is judged in the zone of the magnetic cell, which is 4 times as large as the crystal's primitive cell and folds its bands.", "HSE06 can open a false gap in a magnetic chalcogenide, pnictide or intermetallic compound of V, Cr, Fe, Co or Ni that is really a metal, or make a real gap far too wide: in one of our tests three times the measured one.", "The remaining notes are on the crystal's structure and ground state.", "r²SCAN's large moments can open a gap in a chalcogenide or pnictide of Fe, Co or Ni that is really a metal, as FeSe is, though a real gap may also be over twice as wide.", "r²SCAN can choose the wrong magnetic order, or give one to a crystal that really has none."], "caution": "The crystal's structure or ground state is in some doubt; see the notes after the results.", "values": {"band_gap_eV": 1.26, "gap_type": "indirect", "least_direct_gap_eV": 1.43}, "structure": {"cell": {"a": 11.738, "b": 4.122, "c": 7.592, "beta": 122.42}, "sites": [["Ba", "4i", 0.4497, 0, 0.6986], ["Fe", "4i", 0.1751, 0, 0.0641], ["As", "4i", 0.1973, 0, 0.7549], ["N", "2a", 0, 0, 0]], "relaxed_in": "r²SCAN", "starting_structure": "a calculated one from the Alexandria database"}, "ground_state": {"method": "r²SCAN", "program": "dft", "energy_above_hull_meV_per_atom": 0, "band_gap_eV": 0.6, "magnetic_order": "antiferromagnetic"}, "notes_on_the_results": {"notes": ["The remaining notes are on the crystal's structure and ground state.", "In its magnetic order, a distortion shifts atoms by up to 0.03 Å, which is averaged out in the structure that is given."]}, "run_times": {"this_property": ["HSE06 single point with band energies (28 atoms, 12 k-points, bands at 9 k-points, spin-polarised): 60 s on 32 vCPUs (AMD EPYC)."]}}